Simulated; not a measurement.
{"formula": "Ag2Mg2AsO6", "space_group": "C2/m", "property": "magnetocrystalline anisotropy and orbital moments", "method": {"name": "r²SCAN with spin–orbit coupling, by second variation with a local stand-in for r²SCAN's exchange–correlation kernel in the spins' response", "program": "dft", "known_error": "On 20 ferromagnetic metals in our tests, given their measured structures and orders, it had the measured easy direction for 15 and the anisotropy constant within a factor of two for 10, but another order can reverse its sign."}, "notes": ["These values belong to the calculated collinear order, which may well not be the real one, and another order would have others.", "The finest k-mesh has 2,400 points, with 83 empty bands and a smearing of 0.1 eV.", "An element's sites are numbered as they come in the structure.", "The remaining notes are on the crystal's structure and ground state.", "Without a U, r²SCAN can turn an insulating oxide or halide with moments into a metal.", "r²SCAN can give a metal moments that are too large, or that the real one lacks, and can choose the wrong order."], "caution": "The crystal's structure or ground state is in some doubt; see the notes after the results.", "values": {"anisotropy_constant_MJ_per_m3": null}, "structure": {"cell": {"a": 5.161, "b": 8.991, "c": 5.766, "beta": 93.48}, "sites": [["Ag", "4g", 0, 0.1577, 0], ["Mg", "4h", 0, 0.3367, 0.5], ["As", "2c", 0, 0, 0.5], ["O", "4i", 0.2788, 0, 0.3274], ["O", "8j", 0.1612, 0.1525, 0.6767]], "relaxed_in": "r²SCAN", "starting_structure": "a calculated one from the Alexandria database"}, "ground_state": {"method": "r²SCAN", "program": "dft", "energy_above_hull_meV_per_atom": 88, "magnetic_order": "ferromagnetic", "kind_of_order_is_decided_in_this_method": false}, "notes_on_the_results": {"notes": ["None of the figures below is given as a value, since it is an oxide or a halide that comes out as a metal, which is often false and then spoils the anisotropy.", "Spin–orbit coupling is added to the collinear state by second variation. In r²SCAN the spin moments within atomic spheres are Ag 0.16, O1 0.07, O2 0.06 μB. The net spin moment gives μ₀M = 0.07 T.", "The easiest direction comes out as [−0.58 0 1]. Spins along [201] cost 0.071 meV per magnetic atom more, and along b, the hardest, 0.113. The barrier between the first two is K = 0.171 MJ/m³, to within about 0.013 from the k-points and their smearing.", "Orbital moments within atomic spheres, in second variation, with the spins along [−0.58 0 1] and then along [201], and positive where parallel to the atom's spin: Ag 0.006 and 0.035; O2 0.000 and −0.003 μB.", "The remaining notes are on the crystal's structure and ground state.", "The magnetic order is undecided, since a rougher run with opposed spins, which are slight within the atomic spheres, ended near or below parallel spins and wasn't followed up.", "The ground state's Fermi level lies about 0.5 eV below a gap of about 1.9 eV, with 1 hole between them for every 11 atoms."]}, "run_times": {"this_property": ["r²SCAN single point with force-theorem magnetic anisotropy, 2 runs (11 atoms, 300 k-points, spin-polarised): 39 s and 2.1 min (2,400-point k-mesh for the non-self-consistent bands) on 16 vCPUs (AMD EPYC).", "pymatgen, Ewald sums of magnetic dipoles: 1 s on 4 vCPUs (AMD EPYC).", "Together these used 45 vCPU-minutes."]}}